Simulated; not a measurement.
{"fragment": "CH3CH2CHC", "formula": "C4H6", "face": "Ru(10-15)", "about": "Part of a network of reactions for the thermal atomic layer deposition of Ru on itself. The slab was cut from the crystal at rev-vdW-DF2's lattice (a = 2.711, c = 4.276 Å), and is 7.2 Å thick, with its lowest 50% of atoms held. It has narrow (0001) terraces, between steps of both close-packed sorts. In rev-vdW-DF2's tests of this slab with Cl, CO and an adatom, a finer k-mesh than the energies' moved an energy of adsorption by up to 0.01 eV (0.6%), a wider cell (where the site was the same) by 0.01 eV (0.6%), and more held layers by 0.13 eV (7.0%), where the percentages are of those energies' mean size.", "method": "Plane-wave PAW DFT. rev-vdW-DF2 made the structures and vibrations, from starts that learned potentials proposed, and r²SCAN+rVV10, optB88-vdW and RPBE are single points on those structures. optB88-vdW is close kin to rev-vdW-DF2, so their agreement shows little, and RPBE has no dispersion, so it binds large fragments too weakly. A star marks what is adsorbed. Each fragment is alone in its cell on a clean face, where a film that grows is crowded and rough. Energies are electronic, with no zero-point energy unless they say so. The slab is Ru80, with its lowest 40 atoms held, in a cell of 1.35 nm² by 25 Å, with a dipole correction. Its k-mesh is 2×2 shifted for structures and 3×3 for energies, which are extrapolated from a Gaussian smearing of 0.2 eV. Each energy had a search for lower electronic states. rev-vdW-DF2's also tested for a magnet, and the other methods have spin only where it found one. Free molecules and solids were relaxed in rev-vdW-DF2 too, in cells and meshes of their own, and each method has one cutoff for them and the slab. Atoms count as bonded within 1.22 times the sum of their covalent radii plus 0.1 Å, and hollows of different stacking aren't told apart. Wavenumbers are with the slab held still, so by the reduced mass the stretch of a bond to one of its atoms is too low, by up to about half where that atom is much the lighter.", "search": "The learned potential PET-MAD relaxed 112 starts, which were made by docking it at random sites. It then tried 64 changes to the lowest. Another learned potential relaxed 144 more starts. DFT relaxed 5 of the proposed structures.", "known_errors": ["Against 9 binding energies of H, O and small molecules on Ru, Rh and Ir, derived from measurements, the mean absolute error was 0.33 eV (29% of the mean size) in rev-vdW-DF2, 0.49 (43%) in r²SCAN+rVV10, 0.33 (29%) in optB88-vdW and 0.29 (25%) in RPBE. In rev-vdW-DF2, all of them were too strong. RPBE's error is mostly that of NH₃ and two alkanes, which it binds too weakly or not at all. In rev-vdW-DF2, 7 differences between them of over 0.2 eV (0.61 on average) were 25% off, and 100% had the right sign. So rev-vdW-DF2 missed our pass mark (0.2 eV and 25%, with differences under 50% off and 85% right in sign). Trends between faces are barely tested. No measured case had a halogen, a precursor or a large ligand, or was on Mo or a compound.", "A random 75 early fragments were searched again, about three times as hard and from another seed. In rev-vdW-DF2 that found a state over 0.1 eV lower (3% of a mean formation energy) in 6 of them, by at most 0.8 eV. The larger ones among them had had about 50 to 65 starts on PET-MAD, where later ones have 112."], "formation_energy_eV": {"reaction": "4 CH4(g) → CH3CH2CHC* + 5 H2(g)", "rev-vdW-DF2": 2.17, "r²SCAN+rVV10": 2.39, "optB88-vdW": 2.27, "RPBE": 3.63, "range": "1.46 eV, 56% of their mean size (0.22 eV without RPBE)", "signs": "agree"}, "in_rev-vdW-DF2": {"bonded": "C to 3 Ru; C to 2 Ru; H to 1 Ru", "bonds_to_the_slab_Å": {"C1–Ru(s)": [2.03, 2.04, 2.05], "C2–Ru(s)": [2.2, 2.49], "H3–Ru(s)": [1.95]}, "own_bonds_Å": {"C1–C2": 1.46, "C2–H3": 1.18, "C2–C4": 1.53, "C4–C7": 1.53}, "bader_charge_e": -0.65, "bader_charges_e": {"C1": -0.5, "C2": -0.18, "C4": 0.06, "C7": 0.02}, "work_function_eV": {"clean": 4.87, "with_it": 4.58}, "d_band_centre_of_the_bonded_atoms_when_clean_eV": -1.45, "largest_move_of_a_slab_atom_Å": 0.13, "wavenumbers_cm-1": "41 74 119 208 234 288 337 419 424 590 756 810 902 1003 1018 1050 1120 1223 1278 1320 1359 1415 1428 1437 2132 2868 2909 2950 2972 3012", "poses_and_their_eV_above_it_on_the_structures_mesh": [["C to 3 Ru; C to 2 Ru; H to 1 Ru", 0.0], ["C to 3 Ru; C to 2 Ru; H to 1 Ru", 0.03], ["C to 4 Ru; C to 1 Ru", 0.2], ["C to 3 Ru; C to 1 Ru", 0.21], ["C to 4 Ru; C to 1 Ru", 0.23]], "structure_Å": "C1 0.00 0.00 -0.05; C2 0.97 0.30 0.99; H3 1.51 -0.68 1.36; C4 0.53 1.02 2.27; H5 -0.07 0.33 2.88; H6 -0.15 1.84 1.96; C7 1.70 1.57 3.07; H8 2.29 2.30 2.48; H9 1.36 2.08 3.98; H10 2.40 0.77 3.37; Ru(s) 0.46 -1.37 -1.49; Ru(s) 0.15 1.44 -1.51; Ru(s) -1.94 -0.20 -0.63; Ru(s) 2.74 -1.07 -0.10; Ru(s) 2.40 1.57 -0.10"}, "run_times": ["a search for a fragment's poses with the learned potential PET-MAD (90 atoms): 453 s on 16 vCPUs (Intel Xeon).", "relaxations with a learned potential, and not DFT (90 atoms): 40 s on one shared H100.", "rev-vdW-DF2 relaxation of a slab, 6 runs (80 to 90 atoms): 45 to 520 s each on 16 vCPUs (AMD EPYC, Intel Xeon).", "rev-vdW-DF2 single point on a slab, with a search for lower electronic states, 3 runs (80 to 90 atoms): 31 to 1,410 s each on 16 vCPUs (AMD EPYC, Intel Xeon).", "r²SCAN+rVV10 single point on a slab, with a search for lower electronic states, 2 runs (80 to 90 atoms): 170 to 235 s each on 16 vCPUs (AMD EPYC).", "optB88-vdW single point on a slab, with a search for lower electronic states, 2 runs (80 to 90 atoms): 45 to 96 s each on 16 vCPUs (AMD EPYC).", "RPBE single point on a slab, with a search for lower electronic states, 2 runs (80 to 90 atoms): 39 to 57 s each on 16 vCPUs (AMD EPYC).", "rev-vdW-DF2 force constants of an adsorbate by finite differences in the DFT code, 2 runs (90 atoms): 665 to 672 s each on 16 vCPUs (AMD EPYC)."]}